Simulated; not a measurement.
{"formula": "V6AuGa", "space_group": "C2/m", "property": "electric field gradients and quadrupole couplings", "method": {"name": "r²SCAN", "program": "dft", "known_error": "These runs use the DFT code's usual PAW data, as the ground state did."}, "notes": ["The gradients are for atoms at rest. Vzz is the tensor's principal value of largest size. A coupling is the size of eQVzz/h, for the isotope's tabulated quadrupole moment Q (Stone, IAEA, INDC(NDS)-0833, 2021). A site's number counts its element's sites in the structure's order.", "Spin–orbit coupling is left out, which can move the gradients at and beside Au. In our tests it moved some heavy elements' by next to nothing, and Bi's in Bi₂Se₃ by over half.", "The gradients are those of the magnetic state, whose order, uneven filling of the orbitals or slight distortion can give a site a gradient or an asymmetry that the structure's symmetry forbids. Where it makes a site's atoms differ, the largest is given. An NQR line leaves out the hyperfine field of that order, which would split it.", "The remaining notes are on the crystal's structure and ground state.", "r²SCAN can give a metal moments that are too large, or that the real one lacks, and can choose the wrong order."], "caution": "Some of these results are doubtful; see the notes after them.", "structure": {"cell": {"a": 5.307, "b": 8.751, "c": 5.078, "beta": 107.97}, "sites": [["V", "2a", 0, 0, 0], ["V", "2c", 0, 0, 0.5], ["V", "8j", 0.2484, 0.2506, 0.7428], ["Au", "2b", 0, 0.5, 0], ["Ga", "2d", 0, 0.5, 0.5]], "relaxed_in": "r²SCAN", "starting_structure": "a calculated one from the Alexandria database"}, "values": {"sites": {"V1": {"Vzz_1e21_V_per_m2": 3.81, "asymmetry": 0.05, "isotope": "51V", "quadrupole_coupling_size_MHz": 4.79, "highest_NQR_line_MHz": 1.03}, "V2": {"Vzz_1e21_V_per_m2": 5.85, "asymmetry": 0.51, "isotope": "51V", "quadrupole_coupling_size_MHz": 7.35, "highest_NQR_line_MHz": 1.53}, "V3": {"Vzz_1e21_V_per_m2": 4.44, "asymmetry": 0.51, "isotope": "51V", "quadrupole_coupling_size_MHz": 5.59, "highest_NQR_line_MHz": 1.16}, "Au": {"Vzz_1e21_V_per_m2": 13.2, "asymmetry": 0.04, "Vzz_axis": "along c (towards a neighbouring Ga)", "isotope": "197Au", "quadrupole_coupling_size_MHz": 174, "highest_NQR_line_MHz": 87.2}, "Ga": {"Vzz_1e21_V_per_m2": 4.27, "asymmetry": 0.07, "isotope": "69Ga", "quadrupole_coupling_size_MHz": 17.7, "highest_NQR_line_MHz": 8.83}}}, "ground_state": {"method": "r²SCAN", "program": "dft", "energy_above_hull_meV_per_atom": 102, "magnetic_order": "ferrimagnetic", "kind_of_order_is_decided_in_this_method": false}, "notes_on_the_results": {"notes": ["By Löwdin's projections in the DFT code, Au's d orbitals hold 9.45 electrons, and dxy + dx²−y² − (dxz + dyz)/2 − dz² is −0.02, with z along the axis of Vzz. These counts move charge from anions to cations, so they compare only between sites with like neighbours, and to about 0.03 electron. A positive imbalance makes Vzz more positive, but uneven p orbitals, which aren't counted, often outweigh it.", "The gradient at Au is less sure than the known error says. Those of linear gold(I) were 11 to 38% too small, and those of square-planar gold(III) up to 1.9 mm/s off, most of all where the measured one is near zero.", "At V1, V2, V3 and Ga, a coarser mesh of k-points may change the gradient by up to a quarter, or by 0.04 × 10²¹ V/m² where it is small.", "The remaining notes are on the crystal's structure and ground state.", "Another structure of this formula, one from OQMD in space group Pm-3, lies 86 meV per atom below the crystal.", "The magnetic order is undecided, since the lowest states are too close to rank with confidence.", "In its magnetic order, a distortion shifts atoms by up to 0.02 Å, which is averaged out in the structure that is given."]}, "run_times": {"this_property": ["r²SCAN single point with electric field gradients (8 atoms, 3,750 k-points, spin-polarised): 6.9 min on 16 vCPUs (Intel Xeon).", "r²SCAN single point with electric field gradients on a coarser k-mesh as a check (8 atoms, 1,728 k-points, spin-polarised): 5.4 min on 16 vCPUs (Intel Xeon).", "r²SCAN single point (8 atoms, 768 k-points, spin-polarised): 1.8 min on 16 vCPUs (Intel Xeon).", "Together these used 3.7 vCPU-hours."]}}